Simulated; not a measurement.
{"formula": "Ag4BiF10", "space_group": "I4/m", "property": "magnetocrystalline anisotropy and orbital moments", "method": {"name": "r²SCAN with spin–orbit coupling, by second variation with a local stand-in for r²SCAN's exchange–correlation kernel in the spins' response", "program": "dft", "known_error": "On 20 ferromagnetic metals in our tests, given their measured structures and orders, it had the measured easy direction for 15 and the anisotropy constant within a factor of two for 10, but another order can reverse its sign."}, "notes": ["These values belong to the calculated collinear order, which may well not be the real one, and another order would have others.", "The finest k-mesh has 2,744 points, with 120 empty bands and a smearing of 0.1 eV.", "An element's sites are numbered as they come in the structure.", "The remaining notes are on the crystal's structure and ground state.", "Without a U, r²SCAN can turn an insulating oxide or halide with moments into a metal.", "r²SCAN can give a metal moments that are too large, or that the real one lacks, and can choose the wrong order."], "values": {"anisotropy_constant_MJ_per_m3": null}, "structure": {"cell": {"a": 8.682, "c": 5.5}, "sites": [["Ag", "8h", 0.1967, 0.4066, 0], ["Bi", "2a", 0, 0, 0], ["F", "4d", 0, 0.5, 0.25], ["F", "16i", 0.1193, 0.1808, 0.2524]], "relaxed_in": "r²SCAN", "starting_structure": "a calculated one from the Alexandria database"}, "ground_state": {"method": "r²SCAN", "program": "dft", "energy_above_hull_meV_per_atom": 66, "magnetic_order": "ferromagnetic"}, "notes_on_the_results": {"notes": ["None of the figures below is given as a value, since it is an oxide or a halide that comes out as a metal, which is often false and then spoils the anisotropy.", "Spin–orbit coupling is added to the collinear state by second variation. In r²SCAN the spin moments within atomic spheres are Ag 0.46, F1 0.20, F2 0.09 μB. The net spin moment gives μ₀M = 0.17 T.", "The easy axis comes out as c. Spins at right angles to it, along a, cost 0.92 meV per magnetic atom more, so K = 2.85 MJ/m³, to within about 0.33 from the k-points and their smearing.", "Orbital moments within atomic spheres, in second variation, with the spins along c and then along a, and positive where parallel to the atom's spin: Ag 0.109 and 0.135; F1 −0.004 and −0.009; F2 −0.003 and −0.004 μB."]}, "run_times": {"this_property": ["r²SCAN single point with force-theorem magnetic anisotropy, 2 runs (15 atoms, 7×7×7 k-mesh, spin-polarised): 50 s and 3.2 min (14×14×14 k-mesh for the non-self-consistent bands) on 16 vCPUs (AMD EPYC).", "pymatgen, Ewald sums of magnetic dipoles: 1 s on 4 vCPUs (Intel Xeon).", "Together these used 65 vCPU-minutes."]}}